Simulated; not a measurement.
{"formula": "GeTe", "space_group": "P3m1", "property": "relaxed structure and formation energy", "method": {"name": "r²SCAN+rVV10", "program": "dft", "known_error": "On layered crystals in our tests, it missed measured formation enthalpies by 0.08 eV per atom and volumes by 1.9% on average. Its competing phases and elements may have used any of our builds. Put on one zero, their energies agreed within 0.13 meV per atom in nine of ten, but about one magnetic run in fifty ended in another state."}, "notes": ["A learned potential took the relaxation's first steps, and DFT finished it. No distortion of lower symmetry was looked for, except any that an order of spins or orbitals brings, so the crystal may be unstable against one.", "The values with spin–orbit coupling rest on a further run, with no atom moved. All the others leave it out.", "The hull is built from a list of measured and predicted phases of these elements, in the same method. Most of those were relaxed by a learned potential and then loosely by DFT, which in a few left the potential's cell as it was.", "The states at the Fermi level are averaged over about 0.1 eV.", "The formation energy is relative to diamond Ge and trigonal Te."], "caution": "Some of these results are doubtful; see the notes after them.", "values": {"formation_energy_eV_per_atom": 0.026, "energy_above_hull_meV_per_atom": 95, "cohesive_energy_eV_per_atom": 3.26, "band_gap_eV": 0.0, "states_at_fermi_level_per_eV_per_atom": 0.1, "unenhanced_sommerfeld_coefficient_mJ_per_K2_per_mol_of_atoms": 0.24, "density_g_per_cm3": 5.38, "volume_Å3_per_atom": 30.89, "magnetic_order": "none", "formation_energy_with_spin_orbit_eV_per_atom": 0.032, "band_gap_with_spin_orbit_eV": 0.0, "states_at_fermi_level_with_spin_orbit_per_eV_per_atom": 0.11, "dimensions_of_bonding": 2, "is_polar": true, "nearest_neighbours_Å": {"Ge–Te": 2.75}, "neighbours": {"Ge": "3 Te at 2.75 Å [GeTe₃ trigonal pyramid]", "Te": "3 Ge at 2.75 Å"}, "shortest_distances_of_other_pairs_Å": {"Ge–Ge": 3.94}, "lowest_mixture_of_other_formulas": [{"formula": "Ge2Te3", "space_group": "P-31m", "share_of_atoms": 0.833, "formation_energy_eV_per_atom": -0.035, "structure_is_from": "Alexandria"}, {"formula": "Ge", "share_of_atoms": 0.167}], "energy_above_that_mixture_meV_per_atom": 56}, "measured": ["Measured on GeTe (R3m): Sommerfeld coefficient 0.66 mJ/(K²·mol of atoms) (low-temperature calorimetry).", "Measured on GeTe (R3m): cohesive energy 589 kJ/mol (heats of formation).", "Measured on GeTe (rhombohedral, low-temperature, R3m): density 6.29 g/cm³ (x-ray density).", "Measured on GeTe (R3m): density 6.14 g/cm³.", "Measured on GeTe (R3m): density 6.2 g/cm³.", "Measured on GeTe (R3m): formation enthalpy -7.8 kcal/mol, or -0.169 eV/atom (298 K).", "Measured on GeTe (R3m): formation enthalpy -32.64 kJ/mol (298 K).", "Measured on GeTe (R3m): formation enthalpy -7.8 kcal/mol (298 K).", "Measured on GeTe (amorphous): optical gap 0.7 eV (298 K, Tauc extrapolation, optical absorption).", "Measured on GeTe (amorphous): optical gap 0.5 eV (300 K, photon energy where absorption coefficient is 100 cm-1, optical absorption).", "Measured on GeTe (R3m): optical gap 0.8 eV (crystalline, approximate absorption edge, probably Burstein-shifted above the true gap).", "Measured on GeTe (Fm-3m): volume 27.27 Å³/atom (diffraction).", "Measured on GeTe (Fm-3m): volume 26.81 Å³/atom (diffraction)."], "structure": {"cell": {"a": 3.942, "c": 4.589}, "sites": [["Ge", "1a", 0, 0, 0], ["Te", "1b", "1/3", "2/3", 0.3356]], "relaxed_in": "r²SCAN+rVV10", "before_relaxation": {"source": "a calculated one from the Alexandria database", "space_group": "P3m1", "cell": {"a": 4.016, "c": 4.697}, "sites": [["Ge", "1a", 0, 0, 0], ["Te", "1b", "1/3", "2/3", 0.3293]]}}, "notes_on_the_results": {"notes": ["Through its 3 Te, Ge shares corners with 6 Ge (Ge–Te–Ge 92°).", "The strongest bonds, judged by their lengths, form layers, and the shortest contact between those is Ge–Te at 3.81 Å.", "The crystal lies 95 meV per atom above another structure of this formula, one from Alexandria in space group R-3m. That structure has a formation energy of −0.069 eV per atom and 28.5 Å³ per atom, and is listed with 4 atoms in its primitive cell. On its own mesh of k-points, that structure's gap is zero in r²SCAN+rVV10.", "Another structure of this formula, one from the Materials Project in space group R3m, lies 70 meV per atom below the crystal.", "No moments survive from a start with parallel spins.", "It has no gap, as the valence and conduction bands overlap, by at least 0.46 eV.", "With spin–orbit coupling it has no gap, as the valence and conduction bands overlap by at least 0.67 eV. Without it there is none, as they overlap by at least 0.46 eV. The two overlaps come from different k-points, so a change in them needn't all be the coupling's."]}, "run_times": {"relaxation_and_ground_state": ["The learned potential PET-MAD, first guess at the structure, which DFT may not use (2 atoms): 15 s on 4 vCPUs (AMD EPYC).", "r²SCAN+rVV10 single point, 3 runs (2 atoms): from 6 s (144 k-points, spin-polarised) to 8 s (972 k-points, spin-polarised, light settings) on 4 vCPUs (AMD EPYC), summing to 20 s.", "r²SCAN+rVV10 relaxation (2 atoms, 1,764 k-points, 7 steps): 24 s on 4 vCPUs (AMD EPYC).", "r²SCAN+rVV10 relaxation (2 atoms, 3,888 k-points, 6 steps): 14 s on 16 vCPUs (AMD EPYC).", "r²SCAN+rVV10 single point with band energies, 2 runs (2 atoms, 900 k-points): 7 s (bands at 11 k-points) and 11 s (bands at 394 k-points) on 4 vCPUs (AMD EPYC).", "r²SCAN+rVV10 single point with band energies (2 atoms, 900 k-points, bands at 1,252 k-points): 11 s on 16 vCPUs (AMD EPYC).", "r²SCAN+rVV10 single point with density of states (2 atoms, 2,250 k-points): 15 s on 4 vCPUs (AMD EPYC).", "r²SCAN+rVV10+SOC single point with density of states (2 atoms, 2,250 k-points): 14 s on 16 vCPUs (AMD EPYC).", "r²SCAN+rVV10+SOC single point with band energies (2 atoms, 2,250 k-points, bands at 12 k-points): 6 s on 16 vCPUs (AMD EPYC).", "Together these used 18 vCPU-minutes."]}}